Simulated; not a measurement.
{"material": "amorphous Al₀.₆Hf₀.₄O₁.₇ on 4H-SiC", "family": "amorphous insulators on GaN and silicon carbide", "design": {"channel": "4H-SiC", "host": "Al", "guest": "Hf", "share": 0.4, "nitrogen": 0}, "what": "one cell of amorphous Al₀.₆Hf₀.₄O₁.₇", "formula": "Al24Hf16O68", "method": "Quenched from the melt with the learned potential PET-MAD, which also gave the vibrations, and relaxed with its cell in r²SCAN (our DFT code). The gap with vibrations is from one snapshot, so its difference from the gap at rest is noisy. A gap is at Γ. It passes over one filled level for every 20 anions, and up to as many empty ones that are spread over fewer than ten atoms. The optical permittivity is from r²SCAN in VASP.", "check_against_measurements": {"summary": "Barriers for holes were compared with 18 photoemission values from three groups, mostly of simple oxides on GaN. A change of insulator within one group's values was 0.63 eV off, against 1.03 eV for predicting no change, but among the metal oxides alone it was hardly better than predicting no change. Barriers for electrons failed the same check (1.6 eV off, no better than no change), and oxynitrides, the interface's own dipole and the other properties are unchecked.", "properties": {"barrier for holes": {"bar": "missed, with an error in a change of 0.63 eV, where 0.5 was allowed and predicting no change gives 1.03", "least_change_taken_as_resolved": "0.65 eV"}}, "failed": {"barrier for electrons": "an error in a change of 1.63 eV, against a bar of 0.50 and 1.60 for predicting no change"}}, "known_limit": "Against 12 measured cases on GaN and SiC, ten of this method's conduction edges were within about 0.8 eV, as often high as low. MgO's was about 3 eV too low, and that of an oxide of Al and Ti 1.5 eV too high. So a change in the barrier for electrons between insulators was no better than predicting none.", "caveats": ["By our own rule, a cell is partly crystallised if its cations' strongest Bragg peak is over half a perfect crystal's. Glassy ones have 0.15 to 0.4 of it, and some lie between.", "The hybrid's gaps of these glasses can miss those of real films by about 2 eV either way. Silica's is 9.9 eV against a measured 8.9 (Afanas'ev and Stesmans, 2000), and MgO's barriers on GaN are 2.3 eV for holes and 0.1 for electrons, against a measured 1.2 and 2.8 (Supardan and colleagues, 2019)."], "quench_ps": 13.8, "partly_crystallised": false, "density_g_cm3": 5.7, "optical_permittivity_zz": 3.228, "gap_ev": {"r2scan": 4.73, "hse06": 5.787, "dielectric_dependent_pbe0": 7.111, "dielectric_dependent_pbe0_with_vibrations": 6.948}, "cations": {"Al": {"anions_around": 4.458, "median_bond_angstrom": 1.796}, "Hf": {"anions_around": 6.438, "median_bond_angstrom": 2.116}}, "largest_force_left_ev_angstrom": 0.032, "structure_from_learned_potential": {"lattice_angstrom": [[10.99, 0.0, 0.0], [0.0, 10.99, 0.0], [0.0, 0.0, 10.99]], "sites_fractional": [["O", 0.3828, 0.1522, 0.6457], ["Al", 0.139, 0.8916, 0.9048], ["O", 0.0434, 0.9246, 0.0415], ["O", 0.5329, 0.297, 0.9229], ["Al", 0.5257, 0.749, 0.798], ["Al", 0.9893, 0.0377, 0.2748], ["O", 0.8305, 0.7453, 0.5944], ["O", 0.0131, 0.9793, 0.8316], ["Al", 0.0074, 0.608, 0.8289], ["O", 0.7864, 0.9622, 0.0067], ["O", 0.9806, 0.5603, 0.9927], ["Hf", 0.4447, 0.8089, 0.115], ["Al", 0.753, 0.6215, 0.6581], ["O", 0.2678, 0.8795, 0.0261], ["O", 0.7149, 0.4624, 0.0446], ["O", 0.9299, 0.1336, 0.3866], ["Al", 0.6231, 0.6564, 0.3155], ["Al", 0.9449, 0.7304, 0.3376], ["O", 0.9327, 0.1222, 0.149], ["O", 0.6901, 0.8212, 0.8013], ["O", 0.2761, 0.981, 0.5028], ["O", 0.9374, 0.3848, 0.1483], ["O", 0.7455, 0.1998, 0.5444], ["O", 0.5105, 0.8577, 0.9506], ["O", 0.2267, 0.4309, 0.0338], ["Al", 0.8812, 0.4643, 0.4561], ["Hf", 0.8294, 0.2492, 0.2436], ["O", 0.2136, 0.3396, 0.6072], ["O", 0.3195, 0.464, 0.2787], ["O", 0.7181, 0.9461, 0.4983], ["O", 0.9321, 0.9361, 0.6129], ["O", 0.1286, 0.7307, 0.8665], ["O", 0.5546, 0.6542, 0.1668], ["Al", 0.9982, 0.0535, 0.6932], ["Hf", 0.6419, 0.9976, 0.8946], ["Hf", 0.8836, 0.5686, 0.1453], ["O", 0.2601, 0.2033, 0.413], ["O", 0.4418, 0.4182, 0.5459], ["O", 0.3217, 0.7053, 0.4908], ["O", 0.985, 0.3873, 0.5397], ["Hf", 0.0455, 0.3185, 0.6817], ["O", 0.0329, 0.2235, 0.935], ["Al", 0.0041, 0.7833, 0.6008], ["Hf", 0.5602, 0.1014, 0.219], ["O", 0.3628, 0.3475, 0.8001], ["O", 0.589, 0.6386, 0.91], ["O", 0.6078, 0.8909, 0.1932], ["O", 0.5806, 0.5291, 0.405], ["Hf", 0.1565, 0.8277, 0.1639], ["Al", 0.2231, 0.7041, 0.7254], ["O", 0.3121, 0.204, 0.9954], ["Hf", 0.4646, 0.6183, 0.5318], ["Al", 0.5625, 0.9077, 0.4723], ["Al", 0.7402, 0.6969, 0.8985], ["O", 0.9319, 0.5668, 0.3485], ["O", 0.7843, 0.368, 0.3719], ["Al", 0.3137, 0.5263, 0.1354], ["Hf", 0.6385, 0.3544, 0.5105], ["O", 0.2661, 0.845, 0.3107], ["Al", 0.5794, 0.5488, 0.043], ["O", 0.5564, 0.08, 0.0355], ["O", 0.1749, 0.8364, 0.6372], ["Hf", 0.0583, 0.3874, 0.9973], ["Hf", 0.3865, 0.3262, 0.3613], ["O", 0.7559, 0.1886, 0.9002], ["O", 0.7661, 0.4912, 0.5704], ["O", 0.4812, 0.0676, 0.8208], ["Hf", 0.3091, 0.039, 0.3247], ["Al", 0.7716, 0.8949, 0.6448], ["O", 0.5118, 0.9004, 0.6227], ["O", 0.8363, 0.6163, 0.8017], ["Al", 0.3297, 0.4245, 0.6683], ["O", 0.7284, 0.0896, 0.297], ["O", 0.5563, 0.7556, 0.4208], ["O", 0.0534, 0.4451, 0.8161], ["Al", 0.2179, 0.8219, 0.4691], ["Al", 0.7485, 0.1887, 0.7128], ["Hf", 0.3699, 0.0437, 0.9774], ["Al", 0.673, 0.2985, 0.9936], ["Al", 0.7868, 0.0818, 0.4465], ["Al", 0.2487, 0.1842, 0.5691], ["O", 0.491, 0.0137, 0.3781], ["O", 0.7761, 0.7009, 0.2742], ["O", 0.4421, 0.4717, 0.0511], ["O", 0.2527, 0.9914, 0.8356], ["Al", 0.3778, 0.3471, 0.9638], ["O", 0.0173, 0.703, 0.1902], ["O", 0.1178, 0.1383, 0.6416], ["Hf", 0.7774, 0.8605, 0.1602], ["O", 0.3972, 0.1947, 0.2341], ["O", 0.5885, 0.6504, 0.6701], ["O", 0.3167, 0.5767, 0.6858], ["O", 0.9112, 0.8948, 0.2847], ["Al", 0.4769, 0.229, 0.7693], ["O", 0.9114, 0.1904, 0.7159], ["O", 0.3709, 0.7831, 0.7654], ["O", 0.7956, 0.714, 0.0452], ["O", 0.558, 0.2665, 0.3787], ["Hf", 0.938, 0.0744, 0.9712], ["O", 0.0518, 0.6479, 0.6765], ["O", 0.6793, 0.2474, 0.145], ["Hf", 0.3506, 0.9596, 0.6799], ["O", 0.0553, 0.7781, 0.4455], ["O", 0.6117, 0.2834, 0.6937], ["O", 0.2997, 0.6847, 0.1308], ["O", 0.7289, 0.0292, 0.7315], ["O", 0.4, 0.983, 0.1638], ["O", 0.1402, 0.0128, 0.2468]]}, "structure_after_r2scan": {"lattice_angstrom": [[10.866, -0.139, 0.07], [-0.139, 10.898, -0.164], [0.07, -0.164, 11.299]], "sites_fractional": [["O", 0.3801, 0.1498, 0.6573], ["Al", 0.139, 0.8871, 0.9081], ["O", 0.0426, 0.9231, 0.0414], ["O", 0.5296, 0.2981, 0.9202], ["Al", 0.5218, 0.73, 0.8127], ["Al", 0.9949, 0.0474, 0.2733], ["O", 0.83, 0.7452, 0.5958], ["O", 0.0121, 0.9738, 0.8333], ["Al", 0.0035, 0.6069, 0.8256], ["O", 0.7809, 0.9667, 0.0104], ["O", 0.9702, 0.5618, 0.9856], ["Hf", 0.4387, 0.8135, 0.121], ["Al", 0.7471, 0.6243, 0.6624], ["O", 0.2652, 0.8791, 0.028], ["O", 0.7159, 0.5025, 0.1059], ["O", 0.9387, 0.1481, 0.3809], ["Al", 0.6177, 0.6518, 0.3098], ["Al", 0.9442, 0.7373, 0.3378], ["O", 0.9386, 0.1242, 0.15], ["O", 0.6794, 0.8061, 0.8207], ["O", 0.2737, 0.9905, 0.5013], ["O", 0.9436, 0.3918, 0.1461], ["O", 0.7488, 0.1908, 0.5471], ["O", 0.5037, 0.8554, 0.9606], ["O", 0.2228, 0.4323, 0.0263], ["Al", 0.8777, 0.4706, 0.4573], ["Hf", 0.8366, 0.2613, 0.2359], ["O", 0.2165, 0.338, 0.6091], ["O", 0.3038, 0.4593, 0.2749], ["O", 0.7281, 0.9493, 0.4794], ["O", 0.9475, 0.9369, 0.6082], ["O", 0.1303, 0.7276, 0.8629], ["O", 0.5395, 0.6647, 0.1728], ["Al", 0.0021, 0.0535, 0.7021], ["Hf", 0.6454, 0.9802, 0.8853], ["Hf", 0.8785, 0.5743, 0.1456], ["O", 0.2812, 0.2131, 0.421], ["O", 0.4509, 0.4157, 0.5521], ["O", 0.3268, 0.7056, 0.4803], ["O", 0.9784, 0.3998, 0.5458], ["Hf", 0.044, 0.321, 0.6737], ["O", 0.0165, 0.2252, 0.9364], ["Al", 0.0123, 0.7819, 0.5989], ["Hf", 0.5631, 0.104, 0.222], ["O", 0.3645, 0.3544, 0.8017], ["O", 0.5868, 0.6223, 0.9222], ["O", 0.6062, 0.8997, 0.1923], ["O", 0.5507, 0.5228, 0.384], ["Hf", 0.1559, 0.8321, 0.1668], ["Al", 0.2247, 0.7033, 0.7236], ["O", 0.3124, 0.2013, 0.9918], ["Hf", 0.4658, 0.6206, 0.5294], ["Al", 0.5665, 0.9094, 0.463], ["Al", 0.7398, 0.6886, 0.9085], ["O", 0.9216, 0.5746, 0.3522], ["O", 0.7878, 0.3599, 0.3782], ["Al", 0.3047, 0.5242, 0.1383], ["Hf", 0.6419, 0.3398, 0.5195], ["O", 0.271, 0.851, 0.3087], ["Al", 0.5745, 0.55, 0.0609], ["O", 0.5625, 0.0861, 0.0327], ["O", 0.1874, 0.8334, 0.6333], ["Hf", 0.051, 0.3932, 0.9894], ["Hf", 0.4005, 0.3442, 0.358], ["O", 0.7426, 0.1624, 0.8854], ["O", 0.7528, 0.4981, 0.563], ["O", 0.4862, 0.061, 0.8223], ["Hf", 0.3128, 0.0491, 0.3264], ["Al", 0.7866, 0.9002, 0.6144], ["O", 0.5067, 0.9067, 0.6049], ["O", 0.8312, 0.6137, 0.8003], ["Al", 0.3354, 0.4238, 0.67], ["O", 0.7357, 0.0942, 0.2887], ["O", 0.571, 0.7511, 0.4261], ["O", 0.051, 0.4448, 0.8111], ["Al", 0.2244, 0.8241, 0.4635], ["Al", 0.7463, 0.1731, 0.7114], ["Hf", 0.3706, 0.0396, 0.9765], ["Al", 0.6412, 0.2262, 0.9928], ["Al", 0.7944, 0.0914, 0.4331], ["Al", 0.254, 0.1788, 0.5689], ["O", 0.4937, 0.0123, 0.3721], ["O", 0.7721, 0.7099, 0.2703], ["O", 0.4387, 0.4651, 0.0631], ["O", 0.2531, 0.9857, 0.8389], ["Al", 0.3725, 0.3494, 0.9626], ["O", 0.0193, 0.7089, 0.1954], ["O", 0.1195, 0.1387, 0.6432], ["Hf", 0.7783, 0.8683, 0.1633], ["O", 0.4056, 0.2047, 0.2359], ["O", 0.5829, 0.6462, 0.6768], ["O", 0.3165, 0.5781, 0.6754], ["O", 0.9169, 0.9021, 0.2861], ["Al", 0.4752, 0.2273, 0.7736], ["O", 0.9103, 0.1881, 0.7154], ["O", 0.3772, 0.7825, 0.767], ["O", 0.8031, 0.7279, 0.0445], ["O", 0.5652, 0.259, 0.3833], ["Hf", 0.9408, 0.0653, 0.9777], ["O", 0.0501, 0.6502, 0.6768], ["O", 0.6862, 0.2539, 0.1385], ["Hf", 0.3522, 0.9574, 0.6794], ["O", 0.0584, 0.7795, 0.4459], ["O", 0.6133, 0.271, 0.6954], ["O", 0.2902, 0.6842, 0.1313], ["O", 0.7299, 0.0077, 0.7198], ["O", 0.3997, 0.9933, 0.1618], ["O", 0.1463, 0.0193, 0.2448]]}, "run_times": ["r²SCAN and HSE06 on the channel's crystal in our DFT code (8 atoms): 8 s on 16 vCPUs (Intel Xeon).", "melt, quench and vibrations of the glass with PET-MAD, 6 runs (108 atoms): 1,012 to 2,528 s each on 4 vCPUs (AMD EPYC, Intel Xeon).", "r²SCAN relaxation of the glass in our DFT code, 6 runs (108 atoms): 90 to 277 s each on 16 vCPUs (AMD EPYC, Intel Xeon).", "levels of the glass in our DFT code, once with HSE06 and twice with dielectric-dependent PBE0, 6 runs (108 atoms): 257 to 540 s each on 16 vCPUs (AMD EPYC, Intel Xeon).", "melt and quench of the insulator on the channel with PET-MAD, 10 runs (288 atoms): 1,234 to 1,736 s each on 16 vCPUs (AMD EPYC).", "r²SCAN relaxation of the stack in our DFT code, 10 runs (384 atoms): 197 to 408 s each on 16 vCPUs (AMD EPYC, Intel Xeon)."]}